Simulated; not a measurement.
{"formula": "Na2AgAcCl6", "space_group": "R3", "property": "refractive index and optical absorption", "method": {"name": "r²SCAN+rVV10 by independent particles, moved to HSE06's gap, without excitons, local fields, phonons or spin–orbit coupling", "program": "dft", "known_error": "In our tests on 54 crystals with direct gaps over 1.2 eV, it missed the refractive index measured below the gap by 3% on average, while Abbe numbers were about a quarter too high, and absorption near the edge was often only half the measured."}, "notes": ["The onsets rest on HSE06's gap, which is too narrow in such halides, and leave out excitons, which lower a real edge and so take back part of that error. In our tests on five, that gap lay from 1.5 eV under the measured edge of absorption to 0.3 above it.", "Coordinates of k are in the reciprocal axes of the conventional cell.", "The remaining notes are on the crystal's structure and ground state.", "r²SCAN+rVV10 puts Cu's and Ag's filled d levels too high, so such a compound's gap is typically 1 to 2 eV too narrow, and can close."], "structure": {"cell": {"a": 7.05, "c": 18.698}, "sites": [["Na", "3a", 0, 0, 0], ["Na", "3a", 0, 0, 0.5007], ["Ag", "3a", 0, 0, 0.2078], ["Ac", "3a", 0, 0, 0.704], ["Cl", "9b", 0.0203, 0.7147, 0.1009], ["Cl", "9b", 0.0243, 0.3611, 0.2655]], "relaxed_in": "r²SCAN+rVV10", "starting_structure": "a calculated one from the Alexandria database"}, "values": {"refractive_index_at_long_wavelengths": 1.71, "electronic_permittivity": 2.93, "refractive_index_at_589_nm": 1.74, "refractive_index_at_589_nm_by_polarisation": {"across c": 1.74, "along c": 1.73}, "birefringence_at_long_wavelengths": 0.014, "birefringence_at_589_nm": 0.015, "abbe_number": 42, "onset_of_direct_absorption_at_1_per_μm_eV": 5.75, "onset_above_band_gap_eV": 0.6, "onset_of_direct_absorption_at_10_per_μm_eV": 6.27, "direct_absorption_at_589_nm_per_μm": 0, "efficiency_of_an_ideal_solar_cell_0.5_μm_thick_by_direct_absorption_percent": 0.0}, "ground_state": {"method": "r²SCAN+rVV10", "program": "dft", "energy_above_hull_meV_per_atom": 94, "magnetic_order": "none"}, "notes_on_the_results": {"notes": ["Every transition is moved up by 1.06 eV, which makes the least direct gap 5.30 eV, as in HSE06. The band gap in HSE06 is 5.15 eV, and without phonons nothing is absorbed between the two.", "The transition across r²SCAN+rVV10's least direct gap, at a point near k = (0, 0, 0.04), is weak: its Kane energy 2|p|²/m is 0.24 eV, as a mean over polarisations (0.35 across c and 0.00 along c). That is summed over the 2 transitions within about 0.03 eV of the lowest. The first transition at that point whose mean Kane energy is 1 eV or more lies 1.35 eV higher.", "Direct absorption that is under 1 per μm, but can still matter in a thick piece, begins at the least direct gap of 5.30 eV.", "The polarisations' onsets lie close together: their spread, from where one reaches 1 per μm to where all do, is 0.07 eV.", "Up to 12 eV, the mean ε₂, smoothed by 0.1 eV, has peaks of 0.38 at 5.9 eV, 1.4 at 6.6 eV, 3.7 at 8.3 eV and 3.8 at 9.7 eV."]}, "run_times": {"this_property": ["HSE06 single point with band energies (10 atoms, 25 k-points, bands at 4 k-points): 53 s on 16 vCPUs (Intel Xeon).", "r²SCAN+rVV10 single point with independent-particle optics, 2 runs (10 atoms, 4×4×4 k-mesh): 93 s (1 k-point for the optics, 37 empty bands) and 16 min (61 empty bands, k·p interpolation between the k-points) on 4 vCPUs (Intel Xeon).", "Together these used 83 vCPU-minutes."]}}